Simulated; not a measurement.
{"formula": "RuPd8", "space_group": "I4/mmm", "property": "optical response and colour of a metal", "method": {"name": "r²SCAN", "program": "dft", "known_error": "In our tests on 21 metals, its reflectance near 633 nm missed the measured one by 4 percentage points in the median, but by 19 to 28 in copper, TiN and AuAl₂, and in an earlier test by 38 in VN."}, "notes": ["The spectrum is that of independent particles, without local fields or spin–orbit coupling. The free electrons' damping isn't calculated, but taken as 0.1 eV. The transitions between bands are smeared by 0.1 eV, and their lifetimes, which would smooth peaks and dips, are left out.", "A reflectance is a flat surface's at normal incidence, and the colour is that of its mirror reflection in daylight. They and ε are means over polarisations. The film is free-standing and has that mean ε, and the sunlight is AM1.5G. The sphere is far smaller than the wavelength, and a value for a range is a mean over photon energy.", "These are the figures of the magnetic order that is given, and can change much with that order. The plasma energy and colour can be far off if the moments are false.", "The lowest plasmon is taken as the first energy at which ε₁ rises through zero with an ε₂ under 2, or under 5 if that zero is sharp. The strongest peak of energy loss can lie far higher.", "The remaining notes are on the crystal's structure and ground state.", "r²SCAN can give a metal moments that are too large, or that the real one lacks, and can choose the wrong order."], "caution": "The crystal's structure or ground state is in some doubt; see the notes after the results.", "structure": {"cell": {"a": 8.308, "c": 3.902}, "sites": [["Ru", "2a", 0, 0, 0], ["Pd", "8h", 0.3357, 0.3357, 0], ["Pd", "8i", 0.3314, 0, 0]], "relaxed_in": "r²SCAN", "starting_structure": "a guess, made by putting other elements into a structure that a learned potential had relaxed, and scaling its cell"}, "values": {"unscreened_plasma_energy_of_free_electrons_eV": 5.74, "polarisation_of_plasmon_and_onset": "none, as they are those of the mean ε", "lowest_plasmon_eV": 7.92, "interband_onset_eV": null, "reflectance_percent": {"450 nm": 69, "550 nm": 71, "633 nm": 73, "650 nm": 74}, "permittivity_at_633_nm": {"ε1": -19, "ε2": 25}, "interband_ε2": {"0.5 eV": 78, "0.75 eV": 63, "1 eV": 63, "1.25 eV": 50, "1.5 eV": 40, "2 eV": 24, "3 eV": 11, "5 eV": 4.9}, "plasmonic_quality_−ε1/ε2_at_633_nm": 0.75, "colour_CIELAB": {"L*": 88, "a*": 1, "b*": 2, "C*": 2}, "sunlight_absorbed_by_an_opaque_piece_percent": 26, "daylight_through_a_10_nm_film_percent": 17, "width_of_hyperbolic_range_eV": 0.0, "absorption_of_a_small_sphere_in_water_um2_per_um3": {"400 to 700 nm": 12, "700 to 1350 nm": 2.7}, "mean_interband_ε2_from_800_to_2500_nm": 57}, "ground_state": {"method": "r²SCAN", "program": "dft", "energy_above_hull_meV_per_atom": 36, "magnetic_order": "ferromagnetic"}, "notes_on_the_results": {"notes": ["The free electrons' plasma energy is 5.74 eV (5.7 across c and 5.8 along c). With the transitions between bands, the lowest plasmon lies at 7.92 eV, where the mean ε₁ rises through zero and ε₂, with the free electrons' part, is 1.5. By axis, the lowest plasmons are: 7.92 eV across c and 7.93 eV along c.", "The mean ε₂ of the transitions between bands is already over 1 at 0.3 eV, the lowest energy that is looked at, so no onset is given. A clear window, in which it stays under 1 just above the plasmon, is looked for only where the plasmon lies under 5 eV.", "The absorption of a small sphere of it in water has no strong, clear peak between 0.5 and 5 eV, but rises to 108 μm² per μm³ by 5 eV. The sphere's plasmon needs ε₁ near −3.5 and a small ε₂.", "The remaining notes are on the crystal's structure and ground state.", "The ground state leaves out spin–orbit coupling, which is strong on Ru, and can change or remove the moments, and with them the order and any gap."]}, "run_times": {"this_property": ["r²SCAN single point with independent-particle optics (9 atoms, 648 k-points, 173 bands, k·p interpolation between the k-points, spin-polarised): 7.6 min on 4 vCPUs (AMD EPYC)."]}}